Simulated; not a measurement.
{"formula": "ZnBeS2", "space_group": "Pna2_1", "property": "lattice thermal conductivity", "of": {"temperature_K": 600}, "method": {"name": "the phonons' Boltzmann equation with three-phonon, four-phonon and isotope scattering, and wave-like tunnelling between branches, on forces from r²SCAN", "program": "The DFT code, phono3py 4.13 and FourPhonon 1.3, with our own scripts for the force constants", "known_error": "In our test of r²SCAN near 300 K on 44 crystals that are bonded in three dimensions, it lay typically 13% above single crystals' measured values and 50% above polycrystals', and one in ten was off by a factor of 2."}, "notes": ["Zn and Be are ordered here on sites with like surroundings, over which a real sample may mix them at random. The conductivity is the ordered model's. Scattering by disorder is left out, so the disordered alloy's may be several times lower, above all where it mixes unlike masses.", "The conductivity is a mean over directions, for the perfect lattice as it is at 0 K, whether or not that survives to this temperature.", "The force constants were fitted to the forces in 86 randomly displaced supercells, with Born charges found by perturbation theory with r²SCAN.", "The strongest bonds set the cubic forces' share, which says little of a loosely held atom.", "The carriers' medians are weighted by the heat that each mode carries, and that of the free path needn't be the product of the other two. These medians follow whichever modes still carry the heat, so more scattering can raise them.", "Branches are counted from the lowest at each wavevector.", "The phonons' mesh has 441 wavevectors, and a listed mode's share of the heat is that of all its equivalent wavevectors together. The modes nearest Γ also stand for the longer waves that the mesh misses, so their shares, and those of the lowest frequencies, depend on the mesh.", "Tunnelling between branches is in the conductivity, and is left out of the shares of the heat and of the medians.", "The grains' walls are taken to scatter every phonon. The values by axis within one grain have the bulk crystal's tunnelling.", "An element's sites are numbered in the order in which the structure lists them.", "Wavevectors q are in the reciprocal axes of the conventional cell.", "The remaining notes are on the crystal's structure and ground state.", "The gap in r²SCAN is typically 20 to 30% too narrow, by our tests."], "structure": {"cell": {"a": 6.238, "b": 7.251, "c": 5.95}, "sites": [["Zn", "4a", 0.0877, 0.1239, 0], ["Be", "4a", 0.077, 0.6255, 0.0015], ["S", "4a", 0.0669, 0.6096, 0.6447], ["S", "4a", 0.0988, 0.1404, 0.6093]], "relaxed_in": "r²SCAN", "starting_structure": "a calculated one from the Alexandria database"}, "values": {"conductivity_W_per_m_K": 7.9, "conductivity_by_axis_W_per_m_K": {"a": 7.7, "b": 7.5, "c": 8.3}, "isotopically_pure_conductivity_W_per_m_K": 8.0, "conductivity_in_100_nm_grains_W_per_m_K": 3.7, "conductivity_by_axis_within_one_100_nm_grain_W_per_m_K": {"a": 3.6, "b": 3.7, "c": 3.9}, "frequency_below_which_heat_is_carried_in_100_nm_grains_cm-1": {"50%": 70, "90%": 141}, "percent_of_heat_by_the_lowest_three_branches_in_100_nm_grains": 79, "lattice_thermal_diffusivity_mm2_per_s": 3.4, "isochoric_heat_capacity_MJ_per_m3_K": 2.33, "heat_carriers": {"median_free_path_nm": 110, "median_speed_km_per_s": 3.4, "median_lifetime_ps": 29, "percent_of_heat_capacity_that_carries_half_the_heat": 0.38}, "frequency_below_which_heat_is_carried_cm-1": {"50%": 58, "90%": 92}, "percent_of_heat_by_frequency_cm-1": {"0 to 20": 3, "20 to 40": 22, "40 to 60": 31, "60 to 80": 27, "80 to 100": 9, "100 to 120": 2, "120 to 140": 2, "over 140": 5}, "percent_of_heat_by_branch": {"1": 35, "2": 29, "3": 26, "4": 1, "5": 1, "6": 1, "7 to 48": 7}, "modes_that_carry_the_most_heat": [{"branch": 3, "at": "q = (0, 1/7, 1/9)", "equivalent_wavevectors": 4, "frequency_cm-1": 59, "speed_km_per_s": 6.1, "lifetime_ps": 41, "percent_of_heat": 4.3}, {"branch": 3, "at": "q = (1/7, 0, 1/9)", "equivalent_wavevectors": 4, "frequency_cm-1": 62, "speed_km_per_s": 5.9, "lifetime_ps": 39, "percent_of_heat": 4.0}, {"branch": 3, "at": "q = (1/7, 1/7, 1/9)", "equivalent_wavevectors": 8, "frequency_cm-1": 74, "speed_km_per_s": 5.5, "lifetime_ps": 22, "percent_of_heat": 3.5}, {"branch": 2, "at": "q = (0, 0, 1/9)", "equivalent_wavevectors": 2, "frequency_cm-1": 22, "speed_km_per_s": 3.4, "lifetime_ps": 200, "percent_of_heat": 3.5}, {"branch": 3, "at": "q = (1/7, 0, 0)", "equivalent_wavevectors": 2, "frequency_cm-1": 50, "speed_km_per_s": 6.2, "lifetime_ps": 45, "percent_of_heat": 3.4}, {"branch": 1, "at": "q = (0, 0, 1/9)", "equivalent_wavevectors": 2, "frequency_cm-1": 20, "speed_km_per_s": 3.1, "lifetime_ps": 230, "percent_of_heat": 3.4}, {"branch": 3, "at": "q = (1/7, 1/7, 0)", "equivalent_wavevectors": 4, "frequency_cm-1": 65, "speed_km_per_s": 5.8, "lifetime_ps": 30, "percent_of_heat": 3.1}, {"branch": 1, "at": "q = (1/7, 0, 0)", "equivalent_wavevectors": 2, "frequency_cm-1": 26, "speed_km_per_s": 3.4, "lifetime_ps": 130, "percent_of_heat": 2.9}], "heat_capacity_weighted_anharmonic_linewidth_percent_of_frequency": 1.7, "cubic_forces_at_classical_thermal_displacements_percent_of_harmonic": 25, "four_phonon_percent_of_heat_carrying_phonons_scattering": 12, "tunnelling_percent_of_conductivity": 3}, "ground_state": {"method": "r²SCAN", "program": "dft", "energy_above_hull_meV_per_atom": 14, "magnetic_order": "none"}, "notes_on_the_results": {"notes": ["The conductivity would be 15% higher without four-phonon scattering, and unchanged in the relaxation-time approximation.", "Our own correction for the longest sound waves, which phono3py's mesh samples poorly, gives 19% of the conductivity.", "Tunnelling isn't calculated again for the mean values without four-phonon scattering, with one isotope of each element and in grains, but is held at 0.22 W/(m K).", "By the fitted force constants, the lowest optical mode at Γ is 92 cm⁻¹, moving the atoms mostly along a, with 75% of its kinetic energy on Zn and 24% on S (19% on S1); and the lowest mode of the waves that double the cell, at q = (0, 1/2, 0), is 74 cm⁻¹, moving the atoms mostly along c, with 61% of its kinetic energy on Zn and 35% on S (20% on S2 and 15% on S1).", "A separate calculation of its harmonic spectrum, by frozen waves, found no imaginary mode at its own wavevectors."]}, "run_times": {"this_property": ["Drawing of randomly displaced supercells: 2 s on 4 vCPUs (Intel Xeon).", "r²SCAN single point, 90 runs: from 7 s (48 atoms, 2×2×2 k-mesh) to 25 s (80 atoms, 12 k-points) on 16 vCPUs, summing to 19 min.", "r²SCAN DFPT permittivity and Born charges with their ground state (16 atoms, 36 k-points, further k-points of its own for the field's response): 18 s on 16 vCPUs (AMD EPYC).", "phono3py and FourPhonon, phonon Boltzmann transport with three-phonon scattering and randomly sampled four-phonon processes, after a fit of force constants to given forces (16 atoms, 441 three-phonon q-points): 2.2 min on 16 vCPUs (AMD EPYC).", "Together these used 5.7 vCPU-hours."]}}